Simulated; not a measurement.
{"formula": "Ni4N", "space_group": "Pm-3m", "property": "orbital make-up of the electronic states", "method": {"name": "r²SCAN, with Löwdin's projections of the states", "program": "our DFT code", "known_error": "In our tests on 61 crystals, our DFT code and VASP agreed within 0.05 eV on a centre and 1 point on a share nine times in ten, but another choice of orbitals often changes a share by 10 to 60% of itself, and typically moves a centre by 0.1 eV, or by 0.3 for an early metal's d and 0.7 for a metal's p."}, "notes": ["Our DFT code projects the states on free atoms' orbitals, made orthogonal by Löwdin's method, and our own script averages over energy, so counts and shares are approximate.", "A shell's centre is the mean energy of the middle 80% of its filled states, over all its element's atoms, and its marks are the means around their 10% and 90% points. Its count includes its share of the bonds, so a formally empty shell has one too.", "What a shell has below the lowest energy that is counted, as in the 2s bands of N, O and F, is left out, so its count can be short.", "Energies are from the Fermi level, and states are counted down to −12 eV. A shell may have gaps between its marks, so its centre is a mean and needn't be a level. Weight in a distant band can pull a mark far out, and the centre too.", "Densities of states are of both spins, and are converged to about 5%, except beside narrow peaks and in dips. Those at the Fermi level are averaged over about 0.1 eV, so beside a steep edge they take in its tail.", "The rest of the states lies in shells that aren't named, such as most elements' outer s, or in no orbital, as between the atoms. Most metals' empty p shells aren't projected on, so their neighbours' counts and shares take in part of that weight.", "The remaining notes are on the crystal's structure and ground state.", "r²SCAN can give a metal moments that are too large, or that the real one lacks, and can choose the wrong order."], "caution": "The crystal's structure or ground state is in some doubt; see the notes after the results.", "structure": {"cell": {"a": 3.699}, "sites": [["Ni", "1a", 0, 0, 0], ["Ni", "3c", 0, 0.5, 0.5], ["N", "1b", 0.5, 0.5, 0.5]], "relaxed_in": "r²SCAN", "starting_structure": "a calculated one from the Alexandria database"}, "values": {"filled_shells": {"Ni 3d": {"electrons_per_atom": 8.7, "centre_eV": -2.0, "lower_mark_eV": -4.2, "upper_mark_eV": -0.5}, "N 2p": {"electrons_per_atom": 4.3, "centre_eV": -7.0, "lower_mark_eV": -8.4, "upper_mark_eV": -3.0}}, "states_at_the_fermi_level_per_eV_per_atom": 0.89, "mean_states_per_eV_per_atom_in_ranges_from_the_fermi_level": {"−1.5 to 0 eV": 1.93, "−0.3 to 0 eV": 1.29, "0 to 0.3 eV": 0.86, "0 to 1.5 eV": 0.43}, "shares_at_the_fermi_level_percent": {"Ni 3d": 83, "N 2p": 10, "the rest": 7}, "states_at_the_fermi_level_per_eV_per_atom_of_its_element": {"Ni 3d": 0.93, "N 2p": 0.43}}, "ground_state": {"method": "r²SCAN", "program": "our DFT code", "energy_above_hull_meV_per_atom": 90, "magnetic_order": "ferrimagnetic", "kind_of_order_is_decided_in_this_method": false}, "notes_on_the_results": {"notes": ["Within 1.5 eV of the Fermi level the density of states, per eV and atom and averaged over about 0.1 eV, is highest (2.43) at −1.15 eV. Within 1.5 eV of the Fermi level it is lowest (0.12) at +1.25 eV.", "The remaining notes are on the crystal's structure and ground state.", "Learned potentials relaxed some other structures of this formula and put them higher, and DFT didn't calculate them, so one may still be lower.", "The magnetic order is undecided, since the runs disagree on how the lowest states rank.", "In its magnetic order, a distortion strains the crystal by up to 0.3% and shifts atoms by up to 0.02 Å, which is averaged out in the structure that is given."]}, "run_times": {"this_property": ["Our DFT code, r²SCAN single point with density of states (10 atoms, 1,024 k-points, 25×25×25 k-mesh for the density of states, spin-polarised): 6.0 min on 16 vCPUs (Intel Xeon)."]}}